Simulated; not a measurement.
{"property": "formation energy and charge levels of a defect in a 2D semiconductor or insulator", "host": "monolayer PtSe₂ (1T)", "formula": "PtSe2", "defect": "W on a site of Se", "symbol": "W_Se", "series": ["Atoms on a site of Se, in monolayer PtSe₂, with what is put in changing", "Monolayers with W on the site of an anion, with the host changing"], "method": "Plane-wave PAW DFT in our DFT code, on a free-standing monolayer that repeats only in its plane, with no symmetry and no vibrations. r²SCAN+rVV10 made 100 rough relaxations in a cell of 36 sites at one k-point, from different sites, remade bonds, random moves and net spins, and from the lowest neutral shapes among 120 relaxations in a learned potential. The search had no starts from the learned potential PET-MAD. In 3,051 other cases its starts gave a neutral form over 0.1 eV (4% of a typical gap) below the other first starts' in 1.0%, and such a form of another defect in 2.4%. That test covered only neutral states. r²SCAN+rVV10 relaxed the lowest few at each charge in the main cell of 75 sites at Γ, and HSE06, which has no dispersion here, relaxed the lowest few of those, and each charge's shape at the next. r²SCAN+rVV10 also tried HSE06's lowest. rev-vdW-DF2 relaxed only r²SCAN+rVV10's lowest, or failing that HSE06's. Each of these three functionals has its own lattice, which is held. Forces were brought under 0.025 eV/Å. The charges from −2 to +2 were tried. The screened hybrid is a single point on HSE06's structure. It is r²SCAN with a share of exact exchange that follows the sheet's calculated screening, from 6% at short range to 100% at long range. Spin–orbit coupling is only in the values that name it, which are single points with any moment along the normal. Each listed charge's lowest state in the main cell was tested by our DFT code's search for lower electronic states. A charged cell is corrected to a lone defect by our own form of the dielectric-slab correction (after Komsa and others, Phys. Rev. X 4, 031044), with r²SCAN+rVV10's static polarisabilities and the far atoms' potentials.", "lab_check_and_known_error": "This kind missed its lab check for levels, sites and ionisation energies, and passed it for the type of doping. The levels were measured by tunnelling in Mo and W dichalcogenides on substrates, while these sheets are free, and are themselves uncertain by 0.1 to 0.35 eV. With spin–orbit shifts added, HSE06's one-electron levels missed 21 measured depths by 0.30 eV on average (14% of the gap, against a mark of 10%), mostly by being shallower, and ordered 87% of clearly different pairs rightly. Its charge transition levels missed 12 by 0.29 eV (15%), the screened hybrid's by 0.27 (14%), and both ordered only 55% rightly. HSE06 had the measured type of doping in 24 of 26 cases, and the site, shape or spin in 10 of 14, some of them measured on thicker crystals, and two hosts' ionisation energies missed by 3% on average. Before doubtful measurements were set aside those were 25 of 29, 10 of 15 and, for three hosts, 6%. No formation energy was checked against a measurement. In r²SCAN+rVV10, and mostly in Mo and W dichalcogenides, a cell about twice as large moved formation energies and levels by 0.02 eV on average (under 1% of the mean energy or gap), though a shallow carrier's can move by 0.2. In that functional VASP repeated 49 formation energies to 0.02 eV on average (0.7% of their mean size), and 99 levels to under 0.01 eV (0.3% of the gap). In 59 cases from across this kind, a search with three times the starts found an HSE06 state that was over 0.1 eV lower (4% of a typical gap) at 10 of 195 charges, by up to 0.85 eV, though at none in a Mo or W dichalcogenide.", "definitions": "A defect counts as named while its guests stay near their sites and no other atom leaves its own by most of a bond. Other defects of the same atoms, such as swaps, weren't searched in full. Charge transition levels are thermodynamic, between the lowest shapes and spins found at each charge, and include the weakly screened energy of charging a sheet in vacuum. Of the band gaps, only the screened hybrid's and G₀W₀'s have that energy too, so a level just beyond another method's edge (a negative depth) can be inside a free sheet's gap. The screened hybrid's depths can be a few tenths of an eV too large, as its gap is mostly wider than G₀W₀'s and lacks spin–orbit coupling. A substrate or a dielectric would narrow the gap, and make donors and acceptors shallower. A carrier spreads over the cell if its mean weight on the outer half of the atoms is over 60% of that on all. A charge that is only such a carrier isn't counted, and a method that doesn't hold a charge has no value for its levels. A defect that is positive at mid-gap acts as a donor, and one that is negative as an acceptor, while a neutral one may still be a deep trap. There two charges are given where a level lies within 0.1 eV, and a neutral defect's spread carrier counts as given up. The screening length is 2π times the in-plane polarisability. One-electron levels are Kohn–Sham eigenvalues above that method's valence band, aligned by the far atoms with no charge correction. They're among the ten bands on either side of the last filled one, less those that spread over the cell. Without spin or spin–orbit coupling each holds two electrons. HSE06's solid reservoirs have r²SCAN+rVV10's cells, which are scaled to its own minimum unless they hold layers, chains or molecules. In a limit that is rich in one of the host's elements, the monolayer sets the other's, and no further compound is considered. A method in which the monolayer is unstable against its elements has no such limits. Heights count from the bent sheet, and nearest atoms are in Å from the defect's middle, with z along the normal. Moments are Hirshfeld's. A small v is a vacancy.", "notes": ["HSE06 suits metals poorly, so its formation energies that rest on metallic Pt are less sure, though the levels don't rest on that. In HSE06, r²SCAN+rVV10 and rev-vdW-DF2 that metal has a cohesion of about 4.9, 6.1 and 5.9 eV an atom.", "In HSE06 and r²SCAN+rVV10 neutral W_Se is metastable, since the same atoms are lower as another defect, which is described at the end. No barrier between them was calculated, and no other neutral value is of that form.", "W_Se(+1) is counted, in r²SCAN+rVV10 and the runs that start from it, with another shape. There: One Pt lies 1.23 Å along the normal and 0.58 Å sideways from a site of Pt, with 1 W at 2.38 Å and 3 Se at 2.40 (×2) and 2.55 Å. From it, that site's other neighbours are 2 Se at 3.70 Å. One W lies 1.11 Å inwards and 0.61 Å sideways from a site of Se, with 3 Pt at 2.38 and 2.51 (×2) Å and 3 Se at 2.51 (×2) and 3.20 Å. Those two sites are 2.51 Å apart. The sheet bends by 0.3 Å across the cell.", "W_Se(0) has opposed moments in HSE06, which favours them, so it may be a broken-symmetry stand-in for the true spin state. Its largest moment is 0.5 μB there, and 0.0 in r²SCAN+rVV10.", "W_Se(-1) is counted, in r²SCAN+rVV10 and the runs that start from it, with a net spin of 1 μB and another shape. There: One Pt lies 1.51 Å along the normal and 0.51 Å sideways from a site of Pt, with 1 W at 2.34 Å and 2 Se at 2.38 Å. From it, that site's other neighbours are 3 Se at 3.18 and 3.84 (×2) Å. One W lies 0.15 Å along the normal and 1.32 Å sideways from a site of Pt, with 3 Pt at 2.34 and 2.61 (×2) Å and 3 Se at 2.46 (×2) and 3.32 Å. A site of Se is empty, and around it Pt–Pt is 3.68 Å, against 3.68 Å in the perfect sheet. Those two sites are 2.52 Å apart. The sheet bends by 0.2 Å across the cell.", "In HSE06 the level to the charge +2 lies well inside the valence band, and isn't listed.", "At the charge -2, HSE06 didn't hold a further electron at the defect, though a run held it with the same atoms as another defect."], "host_values": {"lattice_constants_Å": {"HSE06": [3.692], "r²SCAN+rVV10": [3.684], "rev-vdW-DF2": [3.719]}, "bonds_in_HSE06_Å": {"Pt–Se": [2.5]}, "band_gap_eV": {"HSE06": 1.98, "screened hybrid": 2.47, "r²SCAN+rVV10": 1.57, "rev-vdW-DF2": 1.3, "r²SCAN+rVV10 with spin–orbit coupling": 1.4, "G₀W₀ from r²SCAN, on HSE06's structure": 2.35}, "valence_band_from_the_vacuum_eV": {"HSE06": -6.13, "screened hybrid": -6.44, "r²SCAN+rVV10": -5.95, "rev-vdW-DF2": -5.86, "r²SCAN+rVV10 with spin–orbit coupling": -5.75}, "static_screening_length_in_r²SCAN+rVV10_Å": 45.9, "formation_energy_eV_per_formula_unit": {"HSE06": -1.55, "r²SCAN+rVV10": -1.06, "rev-vdW-DF2": -0.88}}, "formation_energy_when_neutral_eV": {"caution": "Some of these results are doubtful; see the notes after them.", "from bcc W and solid Se (P3_121)": {"HSE06": 4.63, "r²SCAN+rVV10": 4.52, "rev-vdW-DF2": 4.11}, "on the two limits": "They are lower bounds, since a guest's own compounds with the host's elements may form first, which can raise them by several eV.", "Pt-rich, with W from bcc W": {"HSE06": 3.86, "r²SCAN+rVV10": 3.99, "rev-vdW-DF2": 3.68}, "Se-rich, with W from bcc W": {"HSE06": 4.63, "r²SCAN+rVV10": 4.52, "rev-vdW-DF2": 4.11}, "notes_on_the_results": {"caution": ["The defect overlaps its images, so this value depends on the cell's size. In r²SCAN+rVV10 it moves by +0.17 eV from Γ to the zone's boundary. At the charge 0 the same atoms were 1.6 eV lower as another defect, in HSE06, which isn't counted."]}}, "charge_with_the_Fermi_level_at_mid_gap": {"HSE06": "0", "screened hybrid": "0", "r²SCAN+rVV10": "0", "rev-vdW-DF2": "0"}, "charges_stable_within_the_gap": {"HSE06": [1, 0, -1], "screened hybrid": [1, 0, -1]}, "charge_transition_levels": [{"transition": "(+1/0)", "caution": "Some of these results are doubtful; see the notes after them.", "from_the_vacuum_eV": {"HSE06": -5.86, "screened hybrid": -5.87, "r²SCAN+rVV10": -5.81, "rev-vdW-DF2": -5.85, "r²SCAN+rVV10 with spin–orbit coupling": -5.79}, "above_the_valence_band_eV": {"HSE06": 0.27, "screened hybrid": 0.57, "r²SCAN+rVV10": 0.14, "rev-vdW-DF2": 0.02, "r²SCAN+rVV10 with spin–orbit coupling": -0.04}, "below_the_conduction_band_eV": {"HSE06": 1.7, "screened hybrid": 1.9, "r²SCAN+rVV10": 1.44, "rev-vdW-DF2": 1.29, "r²SCAN+rVV10 with spin–orbit coupling": 1.44}, "notes_on_the_results": {"caution": ["At the charge +1, r²SCAN+rVV10 has another shape or spin than HSE06, and rev-vdW-DF2 starts from that. At the charge +1 the same atoms were 0.4 eV lower as another defect, in r²SCAN+rVV10's rough search, which isn't counted. At the charge 0 the same atoms were 1.6 eV lower as another defect, in HSE06, which isn't counted."]}}, {"transition": "(0/-1)", "caution": "Some of these results are doubtful; see the notes after them.", "from_the_vacuum_eV": {"HSE06": -4.47, "screened hybrid": -4.34, "r²SCAN+rVV10": -4.64, "rev-vdW-DF2": -4.61, "r²SCAN+rVV10 with spin–orbit coupling": -4.58}, "above_the_valence_band_eV": {"HSE06": 1.67, "screened hybrid": 2.1, "r²SCAN+rVV10": 1.31, "rev-vdW-DF2": 1.25, "r²SCAN+rVV10 with spin–orbit coupling": 1.17}, "below_the_conduction_band_eV": {"HSE06": 0.31, "screened hybrid": 0.38, "r²SCAN+rVV10": 0.27, "rev-vdW-DF2": 0.05, "r²SCAN+rVV10 with spin–orbit coupling": 0.22}, "notes_on_the_results": {"caution": ["At the charge -1, r²SCAN+rVV10 has another shape or spin than HSE06, and rev-vdW-DF2 starts from that. At the charge 0 the same atoms were 1.6 eV lower as another defect, in HSE06, which isn't counted. At the charge -1 the same atoms were 0.4 eV lower as another defect, in HSE06, which isn't counted."]}}], "agreement_of_the_methods": "HSE06, r²SCAN+rVV10 and rev-vdW-DF2 agree on the sign of the formation energy from the elements, and span 0.52 eV, or 11% of the largest. HSE06, screened hybrid, r²SCAN+rVV10 and rev-vdW-DF2 agree on its charge at mid-gap. From the vacuum, the 4 functionals' (+1/0) levels span 0.06 eV, or 3% of HSE06's gap. From the vacuum, the 4 functionals' (0/-1) levels span 0.30 eV, or 15% of HSE06's gap.", "states": [{"charge": 1, "method": "HSE06", "net_spin_μB": 1, "structure": "One W lies 0.30 Å inwards from a site of Se, with 3 Pt at 2.41 Å and 3 Se at 3.16 Å.", "largest_moments_μB": ["W 1.02"], "Bader_charges_e": ["W +1.26"], "one_electron_levels_in_the_gap_eV": {"HSE06": ["1.32 (×2): up, empty, 68% on W, 16% on Pt, 16% on Se", "1.96: up, empty, 58% on Se, 38% on Pt", "1.73 (×3): down, empty, 51% on W, 28% on Se, 20% on Pt", "1.95 (×2): down, empty, 54% on Se, 36% on Pt, 10% on W"], "r²SCAN+rVV10 with spin–orbit coupling": ["0.33: empty", "0.65: empty", "0.82: empty", "1.00: empty", "1.07: empty", "1.31 (×2): empty", "1.35 (×2): empty"]}, "charge_correction_eV": 0.78, "nearest_atoms": ["W 0.00 0.00 0.94", "Pt 0.00 -2.18 -0.09", "Pt -1.89 1.09 -0.09", "Pt 1.89 1.09 -0.09", "Se 0.00 2.15 -1.38", "Se -1.86 -1.08 -1.37", "Se 1.86 -1.08 -1.38", "Se 1.85 3.18 1.27", "Se -1.85 3.18 1.27", "Se 1.83 -3.19 1.27", "Se 3.68 0.01 1.27", "Se -1.84 -3.19 1.27", "Se -3.68 0.01 1.27"], "next_states_found": [{"higher_by_eV": {"HSE06": 0.01}, "net_spin_μB": 1, "structure": "One Pt lies 1.23 Å along the normal and 0.60 Å sideways from a site of Pt, with 3 Se at 2.39 (×2) and 2.48 Å and 1 W at 2.41 Å. From it, that site's other neighbours are 2 Se at 3.70 Å. One W lies 1.08 Å inwards and 0.61 Å sideways from a site of Se, with 3 Pt at 2.41 and 2.52 (×2) Å and 3 Se at 2.50 (×2) and 3.18 Å. Those two sites are 2.49 Å apart. The sheet bends by 0.3 Å across the cell."}, {"higher_by_eV": {"HSE06": 0.14}, "net_spin_μB": 3, "structure": "One Pt lies 1.32 Å along the normal and 0.70 Å sideways from a site of Pt, with 1 W at 2.38 Å and 3 Se at 2.39 (×2) and 2.57 Å. From it, that site's other neighbours are 2 Se at 3.85 and 3.88 Å. One W lies 0.07 Å along the normal and 1.25 Å sideways from a site of Pt, with 3 Pt at 2.38, 2.64 and 2.72 Å and 4 Se at 2.45 (×2), 3.35 and 3.38 Å. A site of Se is empty, and around it Pt–Pt is 3.67 Å, against 3.69 Å in the perfect sheet. Those two sites are 2.50 Å apart. The sheet bends by 0.3 Å across the cell."}]}, {"charge": 0, "method": "HSE06", "net_spin_μB": 0, "structure": "One Pt lies 1.16 Å along the normal and 0.59 Å sideways from a site of Pt, with 1 W at 2.37 Å and 3 Se at 2.39 (×2) and 2.55 Å. From it, that site's other neighbours are 2 Se at 3.63 Å. One W lies 1.11 Å inwards and 0.61 Å sideways from a site of Se, with 3 Pt at 2.37 and 2.54 (×2) Å and 3 Se at 2.49 (×2) and 3.16 Å. Those two sites are 2.49 Å apart. The sheet bends by 0.2 Å across the cell.", "largest_moments_μB": ["W 0.47", "Se -0.24", "Pt -0.21"], "Bader_charges_e": ["Pt -0.27", "W +1.46"], "one_electron_levels_in_the_gap_eV": {"HSE06": ["0.23: up, filled, 68% on Se, 25% on Pt, 8% on W", "0.37: up, filled, 54% on Se, 28% on Pt, 18% on W", "1.43: up, empty, 44% on Se, 36% on Pt, 20% on W", "1.83: up, empty, 41% on W, 34% on Se, 25% on Pt", "0.16: down, filled, 73% on Se, 19% on Pt, 8% on W", "0.25 (×2): down, filled, 64% on Se, 30% on Pt, 7% on W", "1.56: down, empty, 45% on Se, 33% on Pt, 22% on W", "1.93: down, empty, 40% on Se, 31% on Pt, 29% on W"], "r²SCAN+rVV10 with spin–orbit coupling": ["0.14 (×2): filled", "0.27 (×2): filled", "0.94 (×2): empty", "1.26 (×2): empty"]}, "nearest_atoms": ["Pt -1.17 0.68 1.27", "W 0.65 -0.38 0.18", "Se -2.43 1.41 -0.83", "Se -0.48 2.94 1.65", "Se -2.79 -1.05 1.65", "Se 1.15 1.47 -1.41", "Se -0.70 -1.73 -1.41", "Pt 1.15 -2.84 -0.17", "Pt 3.03 0.42 -0.17", "Se 3.01 -1.74 -1.42", "Pt -2.48 3.64 0.27", "Pt -4.39 0.33 0.27", "Se 2.95 -3.84 1.20", "Se 4.80 -0.64 1.20", "Se 3.07 2.50 1.20", "Se -0.63 -3.91 1.19", "Se -4.37 2.52 1.57", "Pt 1.20 3.62 -0.03", "Pt -2.53 -2.85 -0.03"], "next_states_found": [{"higher_by_eV": {"HSE06": 0.1}, "net_spin_μB": 2, "structure": "One Pt lies 1.31 Å along the normal and 0.67 Å sideways from a site of Pt, with 3 Se at 2.39 (×2) and 2.58 Å and 1 W at 2.40 Å. From it, that site's other neighbours are 2 Se at 3.81 Å. One W lies 0.16 Å along the normal and 1.35 Å sideways from a site of Pt, with 3 Pt at 2.40 and 2.63 (×2) Å and 3 Se at 2.48 (×2) and 3.31 Å. A site of Se is empty, and around it Pt–Pt is 3.72 Å, against 3.69 Å in the perfect sheet. Those two sites are 2.50 Å apart. The sheet bends by 0.3 Å across the cell."}, {"higher_by_eV": {"HSE06": 0.13}, "net_spin_μB": 2, "structure": "One W lies 0.19 Å inwards from a site of Se, with 3 Pt at 2.47 Å and 3 Se at 3.22 Å."}]}, {"charge": -1, "method": "HSE06", "net_spin_μB": 3, "structure": "One W lies on a site of Se, with 3 Pt at 2.54 Å and 3 Se at 3.30 Å.", "largest_moments_μB": ["W 2.88", "Se -0.06", "Se -0.06", "Se -0.05"], "Bader_charges_e": ["W +0.92"], "one_electron_levels_in_the_gap_eV": {"HSE06": ["0.38: up, filled, 78% on W, 12% on Se, 10% on Pt", "0.65 (×2): up, filled, 72% on W, 15% on Pt, 13% on Se", "0.06: down, filled, 78% on Se, 17% on Pt, 5% on W", "0.25 (×2): down, filled, 71% on Se, 19% on Pt, 10% on W"], "r²SCAN+rVV10 with spin–orbit coupling": ["0.08 (×2): filled", "0.27: filled", "0.31: filled", "0.38: filled", "0.46: filled", "0.58: filled", "1.07: empty", "1.13: empty"]}, "charge_correction_eV": 0.73, "nearest_atoms": ["W 0.00 0.00 1.23", "Pt -1.89 1.09 -0.06", "Pt 1.89 1.09 -0.06", "Pt 0.00 -2.19 -0.06", "Se 0.00 2.11 -1.31", "Se 1.83 -1.06 -1.30", "Se -1.83 -1.06 -1.30", "Se -1.85 3.19 1.26", "Se 1.85 3.19 1.27", "Se 3.69 0.01 1.27", "Se -3.69 0.01 1.27", "Se 1.84 -3.21 1.27", "Se -1.84 -3.21 1.27"]}], "lowest_neutral_shapes_of_the_search": [{"method": "r²SCAN+rVV10, roughly, in the small cell", "above_the_lowest_eV": 0.0, "net_spin_μB": 0, "structure": "One Pt lies 1.13 Å along the normal and 0.62 Å sideways from a site of Pt, with 1 W at 2.34 Å and 3 Se at 2.39 (×2) and 2.63 Å. From it, that site's other neighbours are 2 Se at 3.59 Å. One W lies 1.09 Å inwards and 0.62 Å sideways from a site of Se, with 3 Pt at 2.34 and 2.52 (×2) Å and 3 Se at 2.49 (×2) and 3.22 Å. Those two sites are 2.51 Å apart. The sheet bends by 0.1 Å across the cell."}, {"method": "r²SCAN+rVV10, roughly, in the small cell", "above_the_lowest_eV": 0.23, "net_spin_μB": 2, "structure": "One Pt lies 1.31 Å along the normal and 0.70 Å sideways from a site of Pt, with 3 Se at 2.38 (×2) and 2.63 Å and 1 W at 2.39 Å. From it, that site's other neighbours are 2 Se at 3.79 Å. One W lies 0.17 Å along the normal and 1.34 Å sideways from a site of Pt, with 3 Pt at 2.39 and 2.61 (×2) Å and 3 Se at 2.46 (×2) and 3.36 Å. A site of Se is empty, and around it Pt–Pt is 3.66 Å, against 3.68 Å in the perfect sheet. Those two sites are 2.51 Å apart. The sheet bends by 0.2 Å across the cell."}, {"method": "r²SCAN+rVV10, roughly, in the small cell", "above_the_lowest_eV": 0.27, "net_spin_μB": 2, "structure": "One W lies 0.19 Å inwards from a site of Se, with 3 Pt at 2.45 Å and 3 Se at 3.25 Å."}], "the_same_neutral_atoms_as_another_defect": {"lower_by_eV": {"HSE06": 1.56, "r²SCAN+rVV10": 1.46}, "method": "HSE06", "net_spin_μB": 2, "structure": "One Pt lies 0.06 Å outwards and 0.08 Å sideways from a site of Se, with 1 W at 2.50 Å and 2 Pt at 2.57 Å. One W lies 0.29 Å sideways from a site of Pt, with 5 Se at 2.48, 2.50, 2.60, 2.63 and 2.66 Å and 2 Pt at 2.50 and 3.28 Å. Those two sites are 2.50 Å apart."}, "run_times": ["r²SCAN+rVV10 single point in our DFT code (36 atoms): 16 s on 4 vCPUs (AMD EPYC).", "r²SCAN+rVV10 rough relaxations of the search, up to eight in turn, in our DFT code, 22 runs (36 atoms): 89 to 1,396 s each on 4 vCPUs (AMD EPYC 9755).", "relaxations with a learned potential, and not DFT (36 atoms): 4 s on one shared H100.", "r²SCAN+rVV10 single point in our DFT code, 6 runs (75 atoms): 33 to 242 s each on 16 vCPUs (AMD EPYC, AMD EPYC 9755, Intel Xeon 6975P-C).", "r²SCAN+rVV10 relaxation in our DFT code, 18 runs (75 atoms): 120 to 606 s each on 16 vCPUs (AMD EPYC 9755, Intel Xeon 6975P-C).", "HSE06 single point in our DFT code (75 atoms): 15 s on one H200.", "HSE06 relaxation in our DFT code, 22 runs (75 atoms): 14 to 43 s each on one H100.", "r²SCAN+rVV10 search for a lower electronic state in our DFT code, 7 runs (75 atoms): 349 to 2,004 s each on 16 vCPUs (AMD EPYC 9755, Intel Xeon Platinum 8488C).", "HSE06 search for a lower electronic state in our DFT code, 7 runs (75 atoms): 27 to 146 s each on one H100.", "screened hybrid single point in our DFT code (75 atoms): 23 s on one H200.", "screened hybrid single point with a search for a lower electronic state in our DFT code, 4 runs (75 atoms): 83 to 111 s each on one H100.", "rev-vdW-DF2 single point in our DFT code (75 atoms): 21 s on 16 vCPUs (AMD EPYC).", "rev-vdW-DF2 relaxation with a search for a lower electronic state in our DFT code, 4 runs (75 atoms): 73 to 240 s each on 16 vCPUs (AMD EPYC 9755).", "r²SCAN+rVV10 spin–orbit single point in our DFT code (75 atoms): 12 s on one H100.", "r²SCAN+rVV10 spin–orbit single point with a search for a lower electronic state in our DFT code, 4 runs (75 atoms): 19 to 76 s each on one H100."]}